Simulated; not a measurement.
{"formula": "SrZrRuO6", "space_group": "P-31c", "property": "relaxed structure and formation energy", "method": {"name": "r²SCAN", "program": "dft", "known_error": "On oxides and halides in our tests, it missed measured formation enthalpies by 0.07 eV per atom and volumes by 1% on average. Its competing phases and elements may have used any of our builds. Put on one zero, their energies agreed within 0.13 meV per atom in nine of ten, but about one magnetic run in fifty ended in another state."}, "notes": ["A learned potential took the relaxation's first steps, and DFT finished it. No distortion of lower symmetry was looked for, except any that an order of spins or orbitals brings, so the crystal may be unstable against one.", "The hull is built from a list of measured and predicted phases of these elements, in the same method. Most of those were relaxed by a learned potential and then loosely by DFT, which in a few left the potential's cell as it was.", "In our tests the cohesive energies of 22 transition metals missed by 0.4 eV per atom on average, and a compound carries its elements' errors in proportion.", "The states at the Fermi level are averaged over about 0.1 eV.", "The formation energy is relative to fcc Sr (ferromagnetic in r²SCAN, unlike the real metal; the moments lower that metal by about 8 meV per Sr atom), ω-Zr (lower in r²SCAN than its usual form), hcp Ru and O₂ molecules.", "Our list of phases has no other structure of this formula, so none was compared.", "Without a U, r²SCAN can turn an insulating oxide or halide with moments into a metal.", "The calculation leaves out spin–orbit coupling, which is strong on Ru, and can change or remove the moments, and with them the order and any gap.", "r²SCAN can give a metal moments that are too large, or that the real one lacks, and can choose the wrong order."], "caution": "Some of these results are doubtful; see the notes after them.", "values": {"formation_energy_eV_per_atom": -2.342, "energy_above_hull_meV_per_atom": 115, "cohesive_energy_eV_per_atom": 5.77, "band_gap_eV": 0.0, "states_at_fermi_level_per_eV_per_atom": 0.58, "unenhanced_sommerfeld_coefficient_mJ_per_K2_per_mol_of_atoms": 1.37, "density_g_per_cm3": 4.79, "volume_Å3_per_atom": 14.47, "magnetic_order": "ferromagnetic", "kind_of_order_is_decided_in_this_method": true, "net_moment_μB_per_formula_unit": 2.0, "dimensions_of_bonding": 3, "is_polar": false, "nearest_neighbours_Å": {"Ru–O": 1.92, "Zr–O": 2.09, "Sr–O": 2.53}, "neighbours": {"Sr": "6 O at 2.53 Å [SrO₆ octahedron, angles 86 to 94°]", "Zr": "6 O at 2.09 Å [ZrO₆ octahedron, angles 75 to 95°]", "Ru": "6 O at 1.92 Å [RuO₆ octahedron, angles 83 to 95°]", "O": "1 Ru at 1.92 Å, 1 Zr at 2.09 Å (Ru–O–Zr 101°) and 1 Sr at 2.53 Å"}, "shortest_distances_of_other_pairs_Å": {"Zr–Ru": 3.08}, "lowest_mixture_of_other_formulas": [{"formula": "SrRu2O6", "space_group": "P-31m", "share_of_atoms": 0.5, "formation_energy_eV_per_atom": -1.666, "structure_is_from": "the Materials Project"}, {"formula": "Sr2Zr7O16", "space_group": "R-3", "share_of_atoms": 0.278, "formation_energy_eV_per_atom": -3.688, "structure_is_from": "the Materials Project"}, {"formula": "SrZrO3", "space_group": "Pnma", "share_of_atoms": 0.167, "formation_energy_eV_per_atom": -3.592, "structure_is_from": "the Materials Project"}, {"formula": "O2", "space_group": "C2/m", "share_of_atoms": 0.056, "formation_energy_eV_per_atom": -0.028, "structure_is_from": "the Materials Project"}], "energy_above_that_mixture_meV_per_atom": 115}, "structure": {"cell": {"a": 5.341, "c": 10.542}, "sites": [["Sr", "2b", 0, 0, 0], ["Zr", "2c", "1/3", "2/3", 0.25], ["Ru", "2d", "2/3", "1/3", 0.25], ["O", "12i", 0.024, 0.386, 0.6471]], "relaxed_in": "r²SCAN", "before_relaxation": {"source": "a calculated one from the Alexandria database", "space_group": "P-31c", "cell": {"a": 5.403, "c": 10.692}, "sites": [["Sr", "2b", 0, 0, 0], ["Zr", "2c", "1/3", "2/3", 0.25], ["Ru", "2d", "2/3", "1/3", 0.25], ["O", "12i", 0.0233, 0.3841, 0.6469]]}}, "notes_on_the_results": {"notes": ["Through its 6 O, Sr shares corners with 6 Zr and 6 Ru. Through its 6 O, Zr shares edges with 3 Ru, and corners with 6 Sr. Through its 6 O, Ru shares edges with 3 Zr, and corners with 6 Sr.", "The Ru ions lie on a symmetry axis and, by a rough count from the net moment, may have their d level partly filled. Uniform strains that split it led to no clearly lower state, but no run started from a Jahn–Teller distortion that alternates from ion to ion. So r²SCAN could have missed a gap that needs such a distortion, or an order of the orbitals or charges."]}, "run_times": {"relaxation_and_ground_state": ["The learned potential PET-MAD, first guess at the structure, which DFT may not use (18 atoms): 11 s on 4 vCPUs (Intel Xeon).", "r²SCAN single point, 3 runs (18 atoms): from 12 s (144 k-points, light settings) to 15 s (48 k-points, spin-polarised) on 4 vCPUs (AMD EPYC), summing to 41 s.", "r²SCAN single point, 12 runs (spin-polarised): from 8 s (18 atoms, 75 k-points, light settings) to 2.0 min (36 atoms, 300 k-points) on 16 vCPUs (AMD EPYC), summing to 6.3 min.", "r²SCAN relaxation, 5 runs (spin-polarised): from 15 s (18 atoms, 196 k-points, 4 steps) to 2.3 min (36 atoms, 80 k-points, 15 steps) on 16 vCPUs (AMD EPYC), summing to 4.5 min.", "r²SCAN single point with band energies, 2 runs (18 atoms, 600 k-points, spin-polarised): 22 s (bands at 15 k-points) and 33 s (bands at 123 k-points) on 16 vCPUs (AMD EPYC).", "Together these used 3.2 vCPU-hours."]}}